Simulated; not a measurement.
{"material": "VPd₃ on AlGaN₂(000-1)", "family": "contacts to nitride semiconductors", "design": {"semiconductor": "AlGaN2", "face": "(000-1)", "contact": "VPd3"}, "name": "VPd₃ on AlGaN₂(000-1)", "semiconductor": "AlGaN2", "semiconductor_face": "(000-1)", "contact": "VPd3", "contact_structure": "relaxed from COD 2311010", "contact_space_group": "I4/mmm", "spin": "none, so any magnetic order is left out", "terminating_element": null, "segregated_element": null, "method": "Periodic cells of alternating semiconductor and contact, each with two interfaces and its own orientation of the contact, which takes the strain. The learned potential PET-MAD chose each cell's endings and arrangement. Our DFT code then relaxed all but the semiconductor's middle in r²SCAN (PAW, 480 eV). A barrier joins r²SCAN's Fermi level to the bulk's HSE06 band edges through the electrostatic potential in that middle, with spin–orbit coupling in the valence edge. It is the named face's, and the interface energy is the mean of that face's and the opposite one's. The interface energy is against the bulk semiconductor and the strained contact, whose strain energy is the learned potential's, at the chemical potentials given, which are in the middle of any range that is left free, and against the pure element for any added atoms. That with no reservoir has each cell at the potentials that favour it least, of those that the two crystals allow with the difference between the two mixed elements held as given. A relaxation has settled once its forces are under 0.12 eV/Å and the next step promises under 0.03 eV, or once they are under 0.35 eV/Å and two steps have gained under 0.03 eV.", "check_against_measurements": {"summary": "This method failed its comparison with measurements on such contacts. Against published electron barriers of 13 contacts on GaN and AlN, it was 1.16 eV off (root mean square), though studies of n-type and p-type layers differ by more than that among themselves. Within one study, the difference between two contacts was 1.00 eV off, which is worse than the 0.42 eV of predicting none. AlGaN₂, BN, most compounds and interface energies are unchecked. That comparison came before the search was made to favour stoichiometric faces, and a rerun of most of its cases was still worse than predicting none. The calculated gaps of GaN and AlN are 3.15 and 5.61 eV, against a measured 3.43 (Liu et al., MRS Proceedings) and 6.02 (Physical Review B 82, 075208, 2010). So these values are this method's, and aren't known to be a real contact's.", "properties": {}}, "notes": ["across this face the ordered alloy is a stack of pure planes, and each face is tried with only three of its four endings, so which parent compound's layer the contact meets, and a surplus of up to a plane, needn't be a preference", "on this polar face the barrier is rough, as the potential's slope in the semiconductor's middle is followed in a straight line to the face", "every interface is clean and at 0 K; the search lets the outer 3 to 4 Å of each crystal mix, which for a reactive metal can take up most or all of the contact, as that may be only 11 Å thick", "the search is short and can miss the lowest arrangement, and the barriers have no image lowering or band bending", "the k-mesh is shifted to leave out the zone's centre, so states at a band's very edge aren't sampled; a negative barrier means that the Fermi level lies in the band, and its size is rough", "VASP supplied the band edges' small steps from the k-mesh to the true extrema, and the spin–orbit shift", "the two mixed elements' chemical potentials differ as the energies of formation of AlN and GaN do, or as nearly as the contact allows", "in choosing the cells, any more or less N than a stoichiometric face has was priced at whichever end of the semiconductor's range of chemical potentials favours it least", "AlGaN₂ is an ordered crystal, which stands for the alloy with equal parts", "the search could add or remove outer atoms, so the element that meets the contact needn't be the one that usually ends this face"], "caution": "Some of these results are doubtful; see the notes after them.", "electron_barrier_eV": 2.32, "hole_barrier_eV": 1.87, "hse06_band_gap_eV": 4.18, "interface_energy_J_per_m2": 1.53, "interface_energy_with_no_reservoir_J_per_m2": 1.7, "values_are": "means over the cells", "cells_without_a_result": 0, "barrier_standard_error_eV": 0.27, "barrier_standard_error_is": "from these cells' scatter", "chemical_potentials_against_the_elements_eV": {"Al": -2.6, "Ga": -0.65, "N": -0.65, "V": -0.49, "Pd": -0.16}, "cells": [{"contact_face": "(112)", "contact_strains_percent": [0.3, -0.2], "area_angstrom2": 51.4, "formula": "Al29Ga25N54Pd36V12", "electron_barrier_eV": 2.04, "hole_barrier_eV": 2.14, "interface_energy_J_per_m2": 1.74, "rough_electron_barrier_at_the_opposite_face_eV": 1.37, "k_mesh": [6, 4, 1], "largest_force_eV_per_angstrom": 0.021, "relaxation_settled": true, "thickest_mixed_layer_angstrom": 2.6, "contact_atoms": 48, "contact_atoms_over_3.6_angstrom_from_the_semiconductors": 29, "structure_from_the_learned_potential": {"lattice_angstrom": [[4.718, 2.724, 0.0], [-4.718, 8.172, 0.0], [-1.32, -0.439, 36.577]], "species": ["V", "V", "Pd", "Pd", "Pd", "Pd", "Pd", "Pd", "Ga", "Pd", "Pd", "Pd", "Pd", "Pd", "Pd", "V", "N", "Al", "Al", "Al", "Al", "V", "N", "N", "N", "N", "N", "Al", "N", "Ga", "Ga", "Ga", "Ga", "Ga", "N", "N", "N", "N", "N", "Ga", "Al", "Al", "Al", "Al", "Al", "Al", "N", "N", "N", "N", "N", "N", "Ga", "Ga", "Ga", "Ga", "Ga", "Ga", "N", "N", "N", "N", "N", "N", "Al", "Al", "Al", "Al", "Al", "Al", "N", "N", "N", "N", "N", "N", "Ga", "Ga", "Ga", "Ga", "Ga", "Ga", "N", "N", "N", "N", "N", "N", "Al", "Al", "Al", "Al", "Al", "Al", "N", "N", "N", "N", "N", "N", "Ga", "Ga", "Ga", "Ga", "Ga", "Ga", "N", "N", "N", "N", "N", "N", "Al", "Al", "Al", "Al", "Al", "Al", "N", "N", "N", "N", "N", "N", "V", "Pd", "V", "Pd", "Pd", "Pd", "Pd", "Pd", "Pd", "Pd", "Pd", "Pd", "Pd", "Pd", "V", "V", "Pd", "Pd", "V", "V", "Pd", "Pd", "Pd", "Pd", "Pd", "Pd", "V", "V", "Pd", "Pd", "Pd", "Pd"], "cartesian_positions_angstrom": [[0.612, 9.18, -15.258], [2.928, 5.037, -15.145], [0.545, 6.382, -15.174], [0.522, 3.697, -15.129], [0.548, 0.922, -15.127], [2.927, 2.33, -15.149], [-1.776, 7.786, -15.136], [-1.85, 5.041, -15.178], [-1.07, 9.25, -13.048], [1.086, 7.789, -12.908], [-3.258, 7.744, -12.758], [-1.148, 3.777, -12.863], [1.236, 5.081, -12.789], [1.265, 2.302, -12.761], [3.646, 3.672, -12.729], [-1.112, 6.341, -13.111], [-1.541, 6.34, -9.956], [1.572, 8.188, -10.513], [3.085, 5.447, -10.631], [0.035, -0.019, -10.58], [0.041, 5.436, -10.565], [1.549, 2.727, -10.484], [3.127, 3.611, -9.936], [1.572, 0.937, -9.87], [-0.02, 9.085, -9.926], [1.578, 6.365, -9.894], [0.004, 3.591, -9.893], [-1.583, 8.144, -10.562], [-1.568, 8.162, -7.292], [1.575, 6.357, -7.936], [-0.005, 9.079, -7.946], [3.142, 3.631, -7.904], [-0.002, 3.623, -7.887], [1.576, 0.909, -7.874], [3.142, 5.442, -7.282], [0.002, 5.443, -7.289], [4.712, 2.722, -7.288], [1.577, 2.727, -7.264], [1.574, 8.178, -7.301], [-1.563, 6.349, -7.944], [1.575, 8.175, -5.384], [-1.566, 8.168, -5.376], [3.144, 5.449, -5.368], [0.001, 5.451, -5.374], [0.0, -0.003, -5.371], [1.575, 2.726, -5.356], [0.001, 9.08, -4.823], [-3.143, 9.077, -4.824], [1.572, 6.357, -4.823], [-1.572, 6.354, -4.821], [3.148, 3.633, -4.818], [-0.001, 3.632, -4.82], [0.0, 9.08, -2.846], [-3.145, 9.08, -2.846], [1.573, 6.356, -2.846], [-1.573, 6.356, -2.846], [3.145, 3.632, -2.846], [0.0, 3.632, -2.846], [1.573, 8.172, -2.178], [-1.573, 8.172, -2.178], [3.145, 5.448, -2.178], [0.0, 5.448, -2.178], [0.0, 0.0, -2.178], [1.573, 2.724, -2.178], [1.573, 8.172, -0.286], [-1.573, 8.172, -0.286], [3.145, 5.448, -0.286], [0.0, 5.448, -0.286], [0.0, 0.0, -0.286], [1.573, 2.724, -0.286], [0.0, 9.08, 0.286], [-3.145, 9.08, 0.286], [1.573, 6.356, 0.286], [-1.573, 6.356, 0.286], [3.145, 3.632, 0.286], [0.0, 3.632, 0.286], [0.0, 9.08, 2.252], [-3.145, 9.08, 2.252], [1.573, 6.356, 2.252], [-1.573, 6.356, 2.252], [3.145, 3.632, 2.252], [0.0, 3.632, 2.252], [1.573, 8.172, 2.919], [-1.573, 8.172, 2.919], [3.145, 5.448, 2.919], [0.0, 5.448, 2.919], [0.0, 0.0, 2.919], [1.573, 2.724, 2.919], [1.574, 8.168, 4.805], [-1.567, 8.168, 4.806], [3.143, 5.45, 4.804], [-0.001, 5.447, 4.815], [0.003, 0.002, 4.801], [1.572, 2.731, 4.807], [0.007, 9.082, 5.39], [-3.141, 9.082, 5.365], [1.574, 6.356, 5.41], [-1.58, 6.35, 5.396], [3.151, 3.637, 5.392], [-0.009, 3.628, 5.396], [-3.122, 9.092, 7.299], [0.019, 9.088, 7.34], [3.162, 3.648, 7.344], [1.563, 6.35, 7.374], [-0.026, 3.621, 7.351], [-1.594, 6.342, 7.352], [1.582, 2.732, 7.962], [-1.56, 8.178, 7.968], [-0.018, 5.438, 8.002], [0.039, 0.022, 8.015], [1.549, 8.162, 8.087], [3.124, 5.438, 8.095], [1.555, 2.762, 9.818], [-1.548, 8.132, 9.827], [-0.08, 5.401, 9.873], [0.139, 0.08, 9.881], [1.533, 8.183, 10.003], [3.134, 5.417, 10.018], [-1.599, 6.367, 10.392], [0.011, 3.605, 10.405], [-2.993, 9.165, 10.458], [3.192, 3.501, 10.497], [-0.085, 9.187, 10.516], [1.464, 6.306, 10.576], [3.211, 1.861, 11.834], [-1.402, 7.122, 12.473], [1.047, 6.048, 12.463], [0.787, 3.355, 12.507], [-3.647, 8.71, 12.598], [3.238, 4.456, 12.548], [0.742, 8.755, 12.591], [-1.546, 4.479, 12.659], [4.033, 3.16, 14.726], [-0.869, 8.605, 14.711], [1.569, 1.955, 14.794], [1.566, 7.366, 14.773], [1.674, 4.609, 14.736], [-0.732, 5.917, 14.805], [-0.786, 3.169, 14.756], [-3.075, 7.336, 14.768], [-0.018, 1.83, 16.986], [-2.313, 5.958, 16.997], [-0.022, 7.324, 16.922], [2.409, 3.254, 16.947], [-2.363, 8.699, 16.995], [0.046, 4.559, 16.972], [0.019, 10.001, 16.956], [2.374, 5.971, 16.982], [-1.547, 10.058, 19.21], [0.795, 5.946, 19.186], [-1.53, 4.567, 19.209], [-3.942, 8.686, 19.205], [0.816, 8.685, 19.185], [3.156, 4.6, 19.224], [-1.55, 7.336, 19.196], [0.8, 3.223, 19.203]]}, "structure_relaxed_in_r2scan": {"lattice_angstrom": [[4.718, 2.724, 0.0], [-4.718, 8.172, 0.0], [-1.291, -0.368, 36.523]], "species": ["V", "V", "Pd", "Pd", "Pd", "Pd", "Pd", "Pd", "Ga", "Pd", "Pd", "Pd", "Pd", "Pd", "Pd", "V", "N", "Al", "Al", "Al", "Al", "V", "N", "N", "N", "N", "N", "Al", "N", "Ga", "Ga", "Ga", "Ga", "Ga", "N", "N", "N", "N", "N", "Ga", "Al", "Al", "Al", "Al", "Al", "Al", "N", "N", "N", "N", "N", "N", "Ga", "Ga", "Ga", "Ga", "Ga", "Ga", "N", "N", "N", "N", "N", "N", "Al", "Al", "Al", "Al", "Al", "Al", "N", "N", "N", "N", "N", "N", "Ga", "Ga", "Ga", "Ga", "Ga", "Ga", "N", "N", "N", "N", "N", "N", "Al", "Al", "Al", "Al", "Al", "Al", "N", "N", "N", "N", "N", "N", "Ga", "Ga", "Ga", "Ga", "Ga", "Ga", "N", "N", "N", "N", "N", "N", "Al", "Al", "Al", "Al", "Al", "Al", "N", "N", "N", "N", "N", "N", "V", "Pd", "V", "Pd", "Pd", "Pd", "Pd", "Pd", "Pd", "Pd", "Pd", "Pd", "Pd", "Pd", "V", "V", "Pd", "Pd", "V", "V", "Pd", "Pd", "Pd", "Pd", "Pd", "Pd", "V", "V", "Pd", "Pd", "Pd", "Pd"], "cartesian_positions_angstrom": [[0.619, 9.121, -15.26], [2.912, 4.962, -15.112], [0.544, 6.344, -15.166], [0.531, 3.666, -15.146], [0.552, 0.878, -15.121], [2.928, 2.273, -15.152], [-1.777, 7.755, -15.128], [-1.846, 5.004, -15.186], [-1.066, 9.206, -13.051], [1.114, 7.76, -12.948], [-3.263, 7.728, -12.779], [-1.141, 3.731, -12.888], [1.224, 5.046, -12.79], [1.248, 2.265, -12.737], [3.609, 3.635, -12.749], [-1.127, 6.277, -13.125], [-1.556, 6.346, -9.949], [1.564, 8.183, -10.554], [3.06, 5.444, -10.676], [0.04, -0.01, -10.616], [0.044, 5.454, -10.595], [1.521, 2.728, -10.491], [3.118, 3.61, -9.929], [1.572, 0.948, -9.85], [-0.024, 9.092, -9.926], [1.577, 6.372, -9.88], [0.002, 3.592, -9.888], [-1.598, 8.155, -10.552], [-1.567, 8.166, -7.285], [1.576, 6.364, -7.952], [-0.003, 9.083, -7.97], [3.141, 3.634, -7.934], [-0.001, 3.628, -7.904], [1.574, 0.917, -7.885], [3.145, 5.444, -7.276], [0.0, 5.448, -7.282], [4.711, 2.725, -7.281], [1.577, 2.734, -7.251], [1.574, 8.184, -7.289], [-1.565, 6.352, -7.969], [1.574, 8.177, -5.392], [-1.567, 8.168, -5.385], [3.144, 5.449, -5.378], [-0.001, 5.452, -5.384], [-0.002, -0.002, -5.38], [1.574, 2.728, -5.362], [0.0, 9.08, -4.811], [-3.144, 9.078, -4.813], [1.572, 6.36, -4.813], [-1.572, 6.356, -4.81], [3.148, 3.634, -4.804], [-0.002, 3.635, -4.808], [0.0, 9.08, -2.846], [-3.145, 9.08, -2.846], [1.573, 6.356, -2.846], [-1.573, 6.356, -2.846], [3.145, 3.632, -2.846], [0.0, 3.632, -2.846], [1.573, 8.172, -2.178], [-1.573, 8.172, -2.178], [3.145, 5.448, -2.178], [0.0, 5.448, -2.178], [0.0, 0.0, -2.178], [1.573, 2.724, -2.178], [1.573, 8.172, -0.286], [-1.573, 8.172, -0.286], [3.145, 5.448, -0.286], [0.0, 5.448, -0.286], [0.0, 0.0, -0.286], [1.573, 2.724, -0.286], [0.0, 9.08, 0.286], [-3.145, 9.08, 0.286], [1.573, 6.356, 0.286], [-1.573, 6.356, 0.286], [3.145, 3.632, 0.286], [0.0, 3.632, 0.286], [0.0, 9.08, 2.252], [-3.145, 9.08, 2.252], [1.573, 6.356, 2.252], [-1.573, 6.356, 2.252], [3.145, 3.632, 2.252], [0.0, 3.632, 2.252], [1.573, 8.172, 2.919], [-1.573, 8.172, 2.919], [3.145, 5.448, 2.919], [0.0, 5.448, 2.919], [0.0, 0.0, 2.919], [1.573, 2.724, 2.919], [1.572, 8.168, 4.813], [-1.572, 8.167, 4.815], [3.14, 5.449, 4.812], [-0.004, 5.445, 4.824], [0.001, 0.0, 4.811], [1.569, 2.728, 4.815], [0.003, 9.079, 5.379], [-3.143, 9.082, 5.364], [1.571, 6.355, 5.398], [-1.581, 6.35, 5.39], [3.146, 3.636, 5.382], [-0.011, 3.626, 5.391], [-3.128, 9.089, 7.316], [0.01, 9.078, 7.341], [3.148, 3.642, 7.344], [1.563, 6.35, 7.371], [-0.022, 3.618, 7.361], [-1.594, 6.345, 7.363], [1.578, 2.728, 7.968], [-1.565, 8.176, 7.966], [-0.014, 5.437, 7.99], [0.018, 0.012, 7.975], [1.551, 8.158, 8.059], [3.122, 5.436, 8.069], [1.561, 2.733, 9.853], [-1.56, 8.16, 9.857], [-0.081, 5.403, 9.876], [0.11, 0.056, 9.855], [1.529, 8.198, 9.988], [3.139, 5.407, 9.998], [-1.593, 6.369, 10.377], [0.006, 3.609, 10.398], [-3.057, 9.128, 10.404], [3.191, 3.518, 10.498], [-0.064, 9.174, 10.489], [1.474, 6.313, 10.557], [3.32, 1.984, 11.99], [-1.344, 7.158, 12.433], [1.086, 6.102, 12.434], [0.86, 3.426, 12.474], [-3.549, 8.766, 12.549], [3.322, 4.547, 12.546], [0.787, 8.814, 12.585], [-1.483, 4.533, 12.625], [4.06, 3.139, 14.634], [-0.881, 8.597, 14.659], [1.569, 1.994, 14.762], [1.6, 7.41, 14.743], [1.731, 4.648, 14.694], [-0.671, 5.928, 14.771], [-0.735, 3.238, 14.709], [-3.067, 7.372, 14.723], [-0.008, 1.802, 16.943], [-2.242, 5.974, 16.968], [0.018, 7.327, 16.889], [2.43, 3.254, 16.9], [-2.341, 8.703, 16.946], [0.105, 4.546, 16.921], [0.062, 9.98, 16.873], [2.423, 5.991, 16.936], [-1.511, 10.088, 19.141], [0.821, 5.966, 19.128], [-1.484, 4.573, 19.165], [-3.917, 8.705, 19.155], [0.851, 8.719, 19.141], [3.177, 4.62, 19.186], [-1.515, 7.374, 19.161], [0.832, 3.23, 19.151]]}}, {"contact_face": "(001)", "contact_strains_percent": [0.3, -3.5], "area_angstrom2": 42.8, "formula": "Al20Ga20N42Pd30V11", "electron_barrier_eV": 2.59, "hole_barrier_eV": 1.59, "interface_energy_J_per_m2": 1.31, "rough_electron_barrier_at_the_opposite_face_eV": 2.09, "k_mesh": [6, 4, 1], "largest_force_eV_per_angstrom": 0.108, "relaxation_settled": true, "thickest_mixed_layer_angstrom": 0.0, "contact_atoms": 41, "contact_atoms_over_3.6_angstrom_from_the_semiconductors": 28, "structure_from_the_learned_potential": {"lattice_angstrom": [[4.718, 2.724, 0.0], [-6.291, 5.448, 0.0], [-1.862, 1.378, 35.066]], "species": ["Pd", "Pd", "Pd", "Pd", "Pd", "Pd", "V", "V", "V", "Pd", "Pd", "Pd", "N", "N", "Ga", "Ga", "Ga", "Ga", "Ga", "N", "N", "N", "N", "N", "Al", "Al", "Al", "Al", "Al", "N", "N", "N", "N", "N", "Ga", "Ga", "Ga", "Ga", "Ga", "N", "N", "N", "N", "N", "Al", "Al", "Al", "Al", "Al", "N", "N", "N", "N", "N", "Ga", "Ga", "Ga", "Ga", "Ga", "N", "N", "N", "N", "N", "Al", "Al", "Al", "Al", "Al", "N", "N", "N", "N", "N", "Ga", "Ga", "Ga", "Ga", "Ga", "N", "N", "N", "N", "N", "Al", "Al", "Al", "Al", "Al", "N", "N", "N", "N", "N", "Pd", "Pd", "Pd", "V", "V", "Pd", "Pd", "Pd", "Pd", "Pd", "Pd", "Pd", "Pd", "Pd", "V", "V", "V", "Pd", "Pd", "Pd", "Pd", "Pd", "Pd", "Pd", "Pd", "Pd", "V", "V", "V"], "cartesian_positions_angstrom": [[-4.944, 5.91, -12.85], [-3.645, 3.657, -12.854], [-1.298, 4.984, -12.793], [-2.622, 7.28, -12.788], [2.304, 4.1, -12.754], [-0.013, 2.667, -12.756], [1.803, 2.172, -10.909], [-1.942, 3.2, -10.913], [-4.678, 4.564, -10.667], [0.272, 4.324, -10.487], [-0.83, 0.794, -10.487], [-2.034, 6.088, -10.347], [-3.302, 3.661, -9.82], [-4.765, 6.206, -9.819], [0.001, 3.644, -8.055], [3.159, 3.623, -8.055], [-3.153, 3.626, -7.856], [1.566, 0.902, -7.855], [-1.573, 6.353, -7.923], [1.577, 2.74, -7.324], [-1.555, 2.718, -7.324], [-0.006, 5.436, -7.257], [4.706, 2.722, -7.257], [-3.148, 5.445, -7.246], [-3.142, 5.449, -5.35], [-1.559, 2.716, -5.4], [-0.002, 5.438, -5.365], [-0.008, 0.0, -5.365], [1.574, 2.738, -5.4], [-4.72, 6.365, -4.823], [-3.138, 3.624, -4.823], [-1.57, 6.356, -4.804], [3.14, 3.634, -4.818], [-0.0, 3.625, -4.817], [-4.718, 6.356, -2.846], [-3.145, 3.632, -2.846], [-1.573, 6.356, -2.846], [3.145, 3.632, -2.846], [0.0, 3.632, -2.846], [-3.145, 5.448, -2.178], [-1.573, 2.724, -2.178], [0.0, 5.448, -2.178], [0.0, 0.0, -2.178], [1.573, 2.724, -2.178], [-3.145, 5.448, -0.286], [-1.573, 2.724, -0.286], [0.0, 5.448, -0.286], [0.0, 0.0, -0.286], [1.573, 2.724, -0.286], [-4.718, 6.356, 0.286], [-3.145, 3.632, 0.286], [-1.573, 6.356, 0.286], [3.145, 3.632, 0.286], [0.0, 3.632, 0.286], [-4.718, 6.356, 2.252], [-3.145, 3.632, 2.252], [-1.573, 6.356, 2.252], [3.145, 3.632, 2.252], [0.0, 3.632, 2.252], [-3.145, 5.448, 2.919], [-1.573, 2.724, 2.919], [0.0, 5.448, 2.919], [0.0, 0.0, 2.919], [1.573, 2.724, 2.919], [-3.145, 5.446, 4.808], [-1.571, 2.725, 4.813], [0.003, 5.448, 4.813], [-0.001, 0.001, 4.807], [1.574, 2.727, 4.812], [-4.719, 6.354, 5.383], [-3.144, 3.634, 5.394], [-1.574, 6.356, 5.382], [3.148, 3.631, 5.394], [-0.0, 3.631, 5.391], [-1.568, 6.358, 7.333], [-4.716, 6.361, 7.334], [-0.013, 3.626, 7.355], [3.148, 3.635, 7.358], [-3.141, 3.635, 7.358], [-0.007, 5.452, 7.998], [1.571, 2.718, 8.003], [-1.583, 2.718, 8.031], [-3.146, 5.472, 8.021], [-6.273, 5.439, 8.022], [0.047, 5.419, 9.884], [1.577, 2.774, 9.888], [-3.151, 5.432, 9.902], [-1.589, 8.176, 9.903], [-1.576, 2.722, 9.964], [0.003, 3.623, 10.379], [-3.159, 3.651, 10.398], [3.154, 3.612, 10.409], [1.556, 0.94, 10.516], [-1.553, 6.325, 10.514], [3.545, 2.892, 12.397], [-3.56, 4.304, 12.422], [-0.121, 3.926, 12.449], [-1.425, 6.059, 12.385], [1.437, 1.098, 12.398], [-3.17, 6.37, 14.331], [-5.533, 5.003, 14.328], [-0.526, 1.864, 14.379], [1.796, 3.204, 14.415], [-1.849, 4.118, 14.538], [0.506, 5.474, 14.568], [1.289, 1.354, 16.344], [-1.369, 5.985, 16.389], [-2.336, 2.261, 16.383], [-0.015, 3.63, 16.352], [3.651, 2.761, 16.349], [-3.695, 4.574, 16.419], [-0.536, 1.837, 18.362], [-3.175, 6.378, 18.35], [0.51, 5.473, 18.321], [1.81, 3.194, 18.334], [-5.525, 5.019, 18.371], [-1.848, 4.11, 18.328], [-0.015, 3.682, 20.309], [3.625, 2.738, 20.312], [-3.663, 4.545, 20.308], [-1.34, 5.901, 20.305], [-2.402, 2.288, 20.302], [1.325, 1.404, 20.304]]}, "structure_relaxed_in_r2scan": {"lattice_angstrom": [[4.718, 2.724, 0.0], [-6.291, 5.448, 0.0], [-1.909, 1.345, 35.059]], "species": ["Pd", "Pd", "Pd", "Pd", "Pd", "Pd", "V", "V", "V", "Pd", "Pd", "Pd", "N", "N", "Ga", "Ga", "Ga", "Ga", "Ga", "N", "N", "N", "N", "N", "Al", "Al", "Al", "Al", "Al", "N", "N", "N", "N", "N", "Ga", "Ga", "Ga", "Ga", "Ga", "N", "N", "N", "N", "N", "Al", "Al", "Al", "Al", "Al", "N", "N", "N", "N", "N", "Ga", "Ga", "Ga", "Ga", "Ga", "N", "N", "N", "N", "N", "Al", "Al", "Al", "Al", "Al", "N", "N", "N", "N", "N", "Ga", "Ga", "Ga", "Ga", "Ga", "N", "N", "N", "N", "N", "Al", "Al", "Al", "Al", "Al", "N", "N", "N", "N", "N", "Pd", "Pd", "Pd", "V", "V", "Pd", "Pd", "Pd", "Pd", "Pd", "Pd", "Pd", "Pd", "Pd", "V", "V", "V", "Pd", "Pd", "Pd", "Pd", "Pd", "Pd", "Pd", "Pd", "Pd", "V", "V", "V"], "cartesian_positions_angstrom": [[-4.876, 5.934, -12.853], [-3.588, 3.707, -12.856], [-1.223, 5.015, -12.788], [-2.561, 7.33, -12.789], [2.31, 4.125, -12.744], [0.01, 2.66, -12.75], [1.837, 2.171, -10.92], [-1.916, 3.237, -10.925], [-4.714, 4.545, -10.682], [0.327, 4.211, -10.454], [-0.901, 0.889, -10.456], [-2.058, 6.072, -10.369], [-3.332, 3.661, -9.843], [-4.796, 6.181, -9.838], [-0.006, 3.632, -8.044], [3.144, 3.625, -8.045], [-3.165, 3.624, -7.873], [1.556, 0.894, -7.87], [-1.585, 6.348, -7.958], [1.57, 2.728, -7.306], [-1.57, 2.717, -7.307], [-0.017, 5.435, -7.26], [4.699, 2.714, -7.258], [-3.156, 5.44, -7.252], [-3.147, 5.446, -5.363], [-1.566, 2.717, -5.4], [-0.009, 5.437, -5.375], [-0.013, -0.003, -5.374], [1.571, 2.733, -5.399], [-4.724, 6.36, -4.81], [-3.145, 3.624, -4.81], [-1.576, 6.354, -4.797], [3.139, 3.633, -4.806], [-0.002, 3.625, -4.807], [-4.718, 6.356, -2.846], [-3.145, 3.632, -2.846], [-1.573, 6.356, -2.846], [3.145, 3.632, -2.846], [0.0, 3.632, -2.846], [-3.145, 5.448, -2.178], [-1.573, 2.724, -2.178], [0.0, 5.448, -2.178], [0.0, 0.0, -2.178], [1.573, 2.724, -2.178], [-3.145, 5.448, -0.286], [-1.573, 2.724, -0.286], [0.0, 5.448, -0.286], [0.0, 0.0, -0.286], [1.573, 2.724, -0.286], [-4.718, 6.356, 0.286], [-3.145, 3.632, 0.286], [-1.573, 6.356, 0.286], [3.145, 3.632, 0.286], [0.0, 3.632, 0.286], [-4.718, 6.356, 2.252], [-3.145, 3.632, 2.252], [-1.573, 6.356, 2.252], [3.145, 3.632, 2.252], [0.0, 3.632, 2.252], [-3.145, 5.448, 2.919], [-1.573, 2.724, 2.919], [0.0, 5.448, 2.919], [0.0, 0.0, 2.919], [1.573, 2.724, 2.919], [-3.145, 5.449, 4.813], [-1.572, 2.726, 4.82], [0.002, 5.449, 4.82], [-0.002, 0.004, 4.813], [1.573, 2.729, 4.82], [-4.718, 6.356, 5.379], [-3.144, 3.639, 5.39], [-1.574, 6.36, 5.378], [3.149, 3.633, 5.392], [-0.001, 3.633, 5.388], [-1.569, 6.364, 7.337], [-4.715, 6.363, 7.338], [-0.015, 3.63, 7.364], [3.15, 3.638, 7.367], [-3.142, 3.643, 7.363], [-0.005, 5.46, 7.988], [1.57, 2.721, 7.994], [-1.587, 2.722, 8.024], [-3.143, 5.478, 8.017], [-6.27, 5.443, 8.018], [0.039, 5.43, 9.883], [1.571, 2.778, 9.89], [-3.151, 5.45, 9.909], [-1.583, 8.178, 9.911], [-1.585, 2.727, 9.966], [-0.004, 3.636, 10.36], [-3.169, 3.667, 10.408], [3.154, 3.612, 10.404], [1.552, 0.954, 10.527], [-1.549, 6.327, 10.526], [3.515, 2.869, 12.381], [-3.572, 4.313, 12.419], [-0.102, 3.919, 12.43], [-1.402, 6.02, 12.408], [1.436, 1.118, 12.422], [-3.17, 6.362, 14.303], [-5.542, 4.99, 14.285], [-0.522, 1.856, 14.362], [1.8, 3.201, 14.429], [-1.845, 4.109, 14.521], [0.518, 5.474, 14.562], [1.283, 1.325, 16.33], [-1.366, 5.983, 16.372], [-2.32, 2.258, 16.368], [-0.011, 3.638, 16.325], [3.641, 2.749, 16.354], [-3.677, 4.546, 16.41], [-0.533, 1.83, 18.363], [-3.173, 6.372, 18.339], [0.518, 5.469, 18.312], [1.813, 3.188, 18.319], [-5.525, 5.011, 18.366], [-1.841, 4.108, 18.322], [-0.014, 3.687, 20.303], [3.622, 2.726, 20.298], [-3.653, 4.536, 20.305], [-1.343, 5.907, 20.304], [-2.39, 2.279, 20.305], [1.329, 1.402, 20.294]]}}], "notes_on_the_results": {"notes": ["in 1 of its 2 cells the two crystals have mixed, so the interface isn't abrupt: the barrier there is that of the mixed layer found, and not of the contact's own crystal and face, and the interface energy includes the heat of that reaction, as far as this thin cell and short search let it go", "the search could add or remove atoms at the chemical potentials given, as if from a reservoir, and the interface energy includes what that gained; had the two crystals been their only source, with pure elements left over or the alloy's proportions shifted, the same cells would give 1.70 J/m², or less if those elements reacted in turn"]}, "run_times": ["structure search with the learned potential PET-MAD, 3 runs (123 to 181 atoms): 807 to 1,064 s each on 16 vCPUs (AMD EPYC).", "r²SCAN relaxation in our DFT code, 2 runs (123 to 156 atoms): 221 to 661 s each on 16 vCPUs (AMD EPYC).", "r²SCAN single point in our DFT code (156 atoms): 1,720 s on 16 vCPUs (AMD EPYC).", "r²SCAN single point in our DFT code (123 atoms): 186 s on 16 vCPUs (AMD EPYC)."]}